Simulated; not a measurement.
{"formula": "Fe2GaSi", "space_group": "Pm-3m", "property": "electric field gradients and quadrupole couplings", "method": {"name": "r²SCAN", "program": "dft", "known_error": "In our tests on 74 crystals, none a known magnet or with a U, 83 quadrupole couplings lay typically 10% from the measured ones, but small ones can be far off, and in four salts with nearly degenerate d orbitals Fe's Mössbauer splittings were mostly 1.6 to 3 times too large."}, "notes": ["The gradients are for atoms at rest. Vzz is the tensor's principal value of largest size. A coupling is the size of eQVzz/h, for the isotope's tabulated quadrupole moment Q (Stone, IAEA, INDC(NDS)-0833, 2021). A site's number counts its element's sites in the structure's order.", "The gradients are those of the magnetic state, whose order, uneven filling of the orbitals or slight distortion can give a site a gradient or an asymmetry that the structure's symmetry forbids. Where it makes a site's atoms differ, the largest is given. An NQR line leaves out the hyperfine field of that order, which would split it.", "The remaining notes are on the crystal's structure and ground state.", "r²SCAN puts the magnetic metals Cr, Fe and Co too low in energy beside many of their compounds, so one that has been made can seem unstable, most of all where that element is among its competing phases."], "caution": "The crystal's structure or ground state is in some doubt; see the notes after the results.", "structure": {"cell": {"a": 5.581}, "sites": [["Fe", "8g", 0.258, 0.258, 0.258], ["Ga", "1a", 0, 0, 0], ["Ga", "3d", 0.5, 0, 0], ["Si", "1b", 0.5, 0.5, 0.5], ["Si", "3c", 0, 0.5, 0.5]], "relaxed_in": "r²SCAN", "starting_structure": "a calculated one from the Open Quantum Materials Database"}, "values": {"sites": {"Fe": {"Vzz_1e21_V_per_m2": 0.16, "asymmetry": 0.0}, "Ga1": {"Vzz_1e21_V_per_m2": 0.0}, "Ga2": {"Vzz_1e21_V_per_m2": -1.19, "asymmetry": 0.0, "Vzz_axis": "along ⟨100⟩", "isotope": "69Ga", "quadrupole_coupling_size_MHz": 4.91, "highest_NQR_line_MHz": 2.45}, "Si1": {"Vzz_1e21_V_per_m2": 0.0}, "Si2": {"Vzz_1e21_V_per_m2": 0.51, "asymmetry": 0.0}}}, "ground_state": {"method": "r²SCAN", "program": "dft", "energy_above_hull_meV_per_atom": 150, "magnetic_order": "ferromagnetic", "kind_of_order_is_decided_in_this_method": false}, "notes_on_the_results": {"notes": ["By Löwdin's projections, Ga2's p orbital along the axis of Vzz holds 0.83 electrons, and the two across it 0.81 each on average. These counts move charge from anions to cations, so they compare only between sites with like neighbours, and to about 0.03 electron. In our tests an imbalance of under 0.2 electron followed the gradient poorly.", "At Fe and Si2, a coarser mesh of k-points may change the gradient by up to a quarter, or by 0.04 × 10²¹ V/m² where it is small.", "The remaining notes are on the crystal's structure and ground state.", "The magnetic order is undecided, since the lowest states are too close to rank with confidence. DFT often gives a metal weak moments that the real one lacks, so this one's may not be real."]}, "run_times": {"this_property": ["r²SCAN single point with electric field gradients (16 atoms, 1,024 k-points, spin-polarised): 37 s on 16 vCPUs (AMD EPYC).", "r²SCAN single point with electric field gradients (16 atoms, 500 k-points, spin-polarised): 60 s on 4 vCPUs (AMD EPYC).", "r²SCAN single point (16 atoms, 686 k-points, spin-polarised): 28 s on 16 vCPUs (AMD EPYC).", "Together these used 21 vCPU-minutes."]}}